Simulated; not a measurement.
{"material": "Li2ZnGe", "space_group": "P6_3/mmc (194)", "method": "Plane-wave PAW DFT in our DFT code, on a perfect, fully ordered crystal, which may really be disordered, or stable only at another pressure or temperature. The main method, r²SCAN, relaxed it at 0 K within its space group, and searched its primitive cell for a lower electronic or magnetic state. Its Fermi surface is in r²SCAN, PBEsol, LAK (the meta-GGA of Lebeda, Aschebrock and Kümmel), HSE06 and r²SCAN with spin–orbit coupling, all from that structure and any moments, with no further search. Spin–orbit coupling is left out unless it's named. The interpolated bands were cut into sheets at a row of energies, for a thermal mean at 295 K, and Chambers's formula was summed over the electrons' semiclassical orbits on them, without magnetic breakdown. Except in any section on phonons, the scattering isn't calculated. Every state is assumed to have either the same mean free path λ or the same relaxation time, whose size then cancels from the weak-field Hall coefficient.", "definitions": "The Hall tensor R is that of E = (R B) × J, and is negative for electrons. Its mean is a third of its trace. The Hall density is 1/|eR|, from that mean, and counts the carriers only for a single round pocket. ρλ is the resistivity times an equal path, and its mean is that of the mean conductivity. The Hall mobility is the size of the mean R over the mean resistivity, so in an anisotropic metal it mixes directions. It's left out where the anisotropy is extreme, or puts it above the mobility for every choice of axes. The ballistic conductance is per area of the named plane. x lies along a, y in the plane of a and b, and z at right angles to both.", "tests": "Our tests, as shares of a Hall tensor's largest component (or of 0.5e-10 m³/C, if that is more), for assumed scattering: in the main method, finer meshes and sheets moved about 4,000 metals' tensors at 0 K by a median 0.3%, about one in 100 by over 10%, and the worst by 56%. Our own sum over the triangles stands in for the orbits where the usual sheets failed, where ρλ differs over tenfold between directions, or where the tensors at 0 and 295 K lie very far apart. In PBEsol, VASP with BoltzTraP2 repeated 131 cells of up to 8 atoms within a median 2.5% for equal paths and 5% for equal times, though a tenth were over about 20% off, and the worst 73%. The finer settings moved the mean transverse magnetoresistance at 100 T nm by a median 0.3% of itself and up to 20%, where it's over 0.001%. HSE06's k-mesh is twice as coarse as the others', and neither it nor the phonons' meshes were tested.", "lab_check": "Our Hall coefficients missed their lab check, which was fixed beforehand for equal paths. In 15 nonmagnetic compounds at room temperature, two of them silicides and none an aluminide, the main method's differed from the measured ones by a median 59%, with one sign wrong, and 5 of 14 elements' signs were wrong too. For equal times the compounds' differed by 57%, with no sign wrong. With the phonons' own scattering they differed by 39%, with no sign wrong, in the 14 that gave a value. Most of the measurements are of films or were read off figures, and three doubtful ones were left out. Other studies of three of our worst misses, which we looked for only afterwards, differ from those used by up to tenfold and lie nearer to ours, so these figures may overstate our errors up to twofold.", "doubts": ["Some of these results are doubtful; see the notes after them."], "with_the_phonons'_scattering": "Its phonons weren't calculated, so its stability is unchecked too.", "Hall_coefficient_at_295_K_for_assumed_scattering_1e-10_m3_C": {"r²SCAN": {"equal_mean_free_paths": {"field along a": -25.0, "field along c": 29.3, "mean": -6.93}, "equal_relaxation_times": {"field along a": -30.8, "field along c": 15.3, "mean": -15.4}}, "PBEsol": {"equal_mean_free_paths": {"field along a": -19.9, "field along c": 21.0, "mean": -6.3}, "equal_relaxation_times": {"field along a": -22.6, "field along c": 23.2, "mean": -7.32}}, "LAK": {"equal_mean_free_paths": {"field along a": -26.5, "field along c": 33.0, "mean": -6.66}, "equal_relaxation_times": {"field along a": -32.5, "field along c": 15.2, "mean": -16.6}}, "HSE06": {"equal_mean_free_paths": {"field along a": -27.4, "field along c": 35.7, "mean": -6.33}, "equal_relaxation_times": {"field along a": -37.3, "field along c": 9.11, "mean": -21.8}}, "r²SCAN with spin–orbit coupling": {"equal_mean_free_paths": {"field along a": -26.0, "field along c": 30.8, "mean": -7.06}, "equal_relaxation_times": {"field along a": -33.3, "field along c": 10.2, "mean": -18.8}}}, "its_mean_for_equal_paths": {"sign": "All 5 methods with a value have it negative, though they share that assumption.", "range_across_methods_1e-10_m3_C": 0.76, "as_percent_of_their_mean_size": 11.0}, "from_that_mean": {"r²SCAN": {"sign": "as of electrons", "Hall_density_1e22_per_cm3": 0.901, "Hall_density_per_atom": 0.146, "Hall_mobility_for_each_nm_of_path_cm2_V_s": 1.38}, "PBEsol": {"sign": "as of electrons", "Hall_density_1e22_per_cm3": 0.991, "Hall_density_per_atom": 0.16, "Hall_mobility_for_each_nm_of_path_cm2_V_s": 1.46}, "LAK": {"sign": "as of electrons", "Hall_density_1e22_per_cm3": 0.937, "Hall_density_per_atom": 0.152, "Hall_mobility_for_each_nm_of_path_cm2_V_s": 1.27}, "HSE06": {"sign": "as of electrons", "Hall_density_1e22_per_cm3": 0.987, "Hall_density_per_atom": 0.16, "Hall_mobility_for_each_nm_of_path_cm2_V_s": 1.15}, "r²SCAN with spin–orbit coupling": {"sign": "as of electrons", "Hall_density_1e22_per_cm3": 0.884, "Hall_density_per_atom": 0.143, "Hall_mobility_for_each_nm_of_path_cm2_V_s": 1.37}}, "by_band_in_r²SCAN_for_equal_paths": {"about": "The bands near the Fermi level, upwards in energy, but for those with next to no part. Two that a screw axis sticks together on a face of the zone count as one.", "bands": [{"percent_of_the_conductivity": 16.0, "part_of_the_mean_Hall_coefficient_1e-10_m3_C": 6.74}, {"percent_of_the_conductivity": 45.1, "part_of_the_mean_Hall_coefficient_1e-10_m3_C": 8.2}, {"percent_of_the_conductivity": 38.9, "part_of_the_mean_Hall_coefficient_1e-10_m3_C": -21.9}]}, "magnetoresistance": {"about": "The rise of the resistivity in a field, in % and to no finer than 0.001, for equal paths. It depends only on the field times the path. A mean is over fields and currents along x, y and z. These values have no lab check.", "transverse_mean": {"r²SCAN": {"100 T nm": 3.0, "1000 T nm": 63.0}, "PBEsol": {"100 T nm": 2.5, "1000 T nm": 54.0}, "LAK": {"100 T nm": 3.0, "1000 T nm": 66.0}, "HSE06": {"100 T nm": 3.0, "1000 T nm": 68.0}, "r²SCAN with spin–orbit coupling": {"100 T nm": 2.5, "1000 T nm": 61.0}}, "longitudinal_mean": {"r²SCAN": {"100 T nm": 0.21, "1000 T nm": 3.5}, "PBEsol": {"100 T nm": 0.2, "1000 T nm": 3.5}, "LAK": {"100 T nm": 0.22, "1000 T nm": 3.4}, "HSE06": {"100 T nm": 0.22, "1000 T nm": 3.4}, "r²SCAN with spin–orbit coupling": {"100 T nm": 0.16, "1000 T nm": 2.0}}, "in_r²SCAN_at_100_T_nm": {"field along x": {"current along x": 0.12, "current along y": 0.18, "current along z": 0.36}, "field along y": {"current along x": 0.18, "current along y": 0.12, "current along z": 0.36}, "field along z": {"current along x": 8.3, "current along y": 8.3, "current along z": 0.41}}}, "Fermi_surface": {"r²SCAN": {"rho_lambda_1e-16_ohm_m2": {"along a": 37.3, "along c": 159.0, "mean": 50.1}, "mean_speed_1e5_m_s": 7.54, "ballistic_conductance_1e15_S_m2": {"(0001)": 0.0634, "(10-10)": 0.178, "(11-20)": 0.178, "(10-11)": 0.166}}, "PBEsol": {"rho_lambda_1e-16_ohm_m2": {"along a": 32.1, "along c": 135.0, "mean": 43.1}, "mean_speed_1e5_m_s": 7.97, "ballistic_conductance_1e15_S_m2": {"(0001)": 0.0745, "(10-10)": 0.208, "(11-20)": 0.207, "(10-11)": 0.194}}, "LAK": {"rho_lambda_1e-16_ohm_m2": {"along a": 39.4, "along c": 163.0, "mean": 52.7}, "mean_speed_1e5_m_s": 7.37, "ballistic_conductance_1e15_S_m2": {"(0001)": 0.0615, "(10-10)": 0.169, "(11-20)": 0.169, "(10-11)": 0.158}}, "HSE06": {"rho_lambda_1e-16_ohm_m2": {"along a": 41.3, "along c": 168.0, "mean": 55.1}, "mean_speed_1e5_m_s": 7.55, "ballistic_conductance_1e15_S_m2": {"(0001)": 0.0604, "(10-10)": 0.161, "(11-20)": 0.161, "(10-11)": 0.151}}, "r²SCAN with spin–orbit coupling": {"rho_lambda_1e-16_ohm_m2": {"along a": 38.6, "along c": 160.0, "mean": 51.7}, "mean_speed_1e5_m_s": 7.29, "ballistic_conductance_1e15_S_m2": {"(0001)": 0.0626, "(10-10)": 0.172, "(11-20)": 0.172, "(10-11)": 0.161}}}, "at_0_K": {"Hall_coefficient_1e-10_m3_C": {"r²SCAN": {"equal_mean_free_paths": {"field along a": -25.0, "field along c": 29.1, "mean": -6.99}, "equal_relaxation_times": {"field along a": -30.7, "field along c": 14.5, "mean": -15.7}}, "PBEsol": {"equal_mean_free_paths": {"field along a": -19.9, "field along c": 20.9, "mean": -6.34}, "equal_relaxation_times": {"field along a": -22.5, "field along c": 26.4, "mean": -6.23}}, "LAK": {"equal_mean_free_paths": {"field along a": -26.4, "field along c": 32.8, "mean": -6.71}, "equal_relaxation_times": {"field along a": -32.4, "field along c": 15.0, "mean": -16.6}}, "HSE06": {"equal_mean_free_paths": {"field along a": -27.4, "field along c": 35.8, "mean": -6.3}, "equal_relaxation_times": {"field along a": -37.2, "field along c": 9.2, "mean": -21.7}}, "r²SCAN with spin–orbit coupling": {"equal_mean_free_paths": {"field along a": -25.9, "field along c": 31.0, "mean": -6.97}, "equal_relaxation_times": {"field along a": -33.4, "field along c": 9.75, "mean": -19.0}}}, "largest_change_of_a_component_with_finer_meshes_and_sheets_in_r²SCAN": {"equal_mean_free_paths": {"1e-10_m3_C": 0.026, "percent_of_the_largest_component": 0.1}, "equal_relaxation_times": {"1e-10_m3_C": 0.024, "percent_of_the_largest_component": 0.1}}}, "copper_calculated_likewise": {"Hall_coefficient_at_295_K_1e-10_m3_C": {"with_the_phonons'_scattering": {"r²SCAN": -0.399, "PBEsol": -0.389, "RPBE": -0.477}, "equal_mean_free_paths": {"r²SCAN": -0.357, "PBEsol": -0.358, "LAK": -0.35, "HSE06": -0.375}, "equal_relaxation_times": {"r²SCAN": -0.452, "PBEsol": -0.453, "LAK": -0.444, "HSE06": -0.472}}, "transverse_magnetoresistance_at_100_T_nm_percent": {"r²SCAN": 0.027, "PBEsol": 0.027, "LAK": 0.027, "HSE06": 0.028}}, "structure_in_r²SCAN": {"conventional_cell": {"lengths_A": [4.2559, 4.2559, 8.2523], "angles_deg": [90.0, 90.0, 120.0]}, "primitive_vectors_A": [[4.2559, 0.0, 0.0], [-2.1279, 3.6857, 0.0], [0.0, 0.0, 8.2523]], "fractional_sites": [["Li", 0.3333, 0.6667, 0.5835], ["Li", 0.6667, 0.3333, 0.0835], ["Li", 0.6667, 0.3333, 0.4165], ["Li", 0.3333, 0.6667, 0.9165], ["Zn", 0.0, 0.0, 0.25], ["Zn", 0.0, 0.0, 0.75], ["Ge", 0.3333, 0.6667, 0.25], ["Ge", 0.6667, 0.3333, 0.75]]}, "notes_on_the_results": {"doubts": ["In r²SCAN its bands' parts of the mean Hall coefficient for equal paths nearly cancel, so unequal scattering could change even its sign.", "In r²SCAN its ρλ differs 4.2-fold between directions, so a polycrystal's Hall coefficient can lie far from this mean."]}, "run_times": ["r²SCAN relaxation of the crystal, with a search for lower electronic states, in our DFT code (8 atoms): 64 s on 32 vCPUs (Intel Xeon).", "r²SCAN Fermi sheets at 295 K, with their orbits in a magnetic field, in our DFT code (8 atoms): 142 s on 16 vCPUs (AMD EPYC).", "r²SCAN Fermi sheets at 0 K, with their orbits in a magnetic field, in our DFT code, 2 runs (8 atoms): 21 to 65 s each on 16 vCPUs (Intel Xeon).", "PBEsol Fermi sheets at 295 K, with their orbits in a magnetic field, in our DFT code (8 atoms): 116 s on 16 vCPUs (Intel Xeon).", "PBEsol Fermi sheets at 0 K, with their orbits in a magnetic field, in our DFT code (8 atoms): 11 s on 16 vCPUs (AMD EPYC).", "LAK Fermi sheets at 295 K, with their orbits in a magnetic field, in our DFT code (8 atoms): 164 s on 16 vCPUs (Intel Xeon).", "LAK Fermi sheets at 0 K, with their orbits in a magnetic field, in our DFT code (8 atoms): 54 s on 16 vCPUs (Intel Xeon).", "HSE06 Fermi sheets at 295 K, with their orbits in a magnetic field, in our DFT code (8 atoms): 82 s on 16 vCPUs (Intel Xeon).", "HSE06 Fermi sheets at 0 K, with their orbits in a magnetic field, in our DFT code (8 atoms): 36 s on 16 vCPUs (Intel Xeon).", "r²SCAN with spin–orbit coupling Fermi sheets at 295 K, with their orbits in a magnetic field, in our DFT code (8 atoms): 190 s on 16 vCPUs (Intel Xeon).", "r²SCAN with spin–orbit coupling Fermi sheets at 0 K, with their orbits in a magnetic field, in our DFT code (8 atoms): 22 s on 16 vCPUs (AMD EPYC)."]}